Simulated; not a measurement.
{"formula": "Ta2FeGa3", "space_group": "P6_3/mmc", "property": "orbital make-up of the electronic states", "method": {"name": "r²SCAN, with Löwdin's projections of the states", "program": "our DFT code", "known_error": "In our tests on 61 crystals, our DFT code and VASP agreed within 0.05 eV on a centre and 1 point on a share nine times in ten, but another choice of orbitals often changes a share by 10 to 60% of itself, and typically moves a centre by 0.1 eV, or by 0.3 for an early metal's d and 0.7 for a metal's p."}, "notes": ["Our DFT code projects the states on free atoms' orbitals, made orthogonal by Löwdin's method, and our own script averages over energy, so counts and shares are approximate.", "A shell's centre is the mean energy of the middle 80% of its filled states, over all its element's atoms, and its marks are the means around their 10% and 90% points. Its count includes its share of the bonds, so a formally empty shell has one too.", "Energies are from the Fermi level, and states are counted down to −12 eV, or −17 for Ta 5d, Ga 4s and Ga 4p. A shell may have gaps between its marks, so its centre is a mean and needn't be a level. Weight in a distant band can pull a mark far out, and the centre too.", "Densities of states are of both spins, and are converged to about 5%, except beside narrow peaks and in dips. Those at the Fermi level are averaged over about 0.1 eV, so beside a steep edge they take in its tail.", "The rest of the states lies in shells that aren't named, such as most elements' outer s, or in no orbital, as between the atoms. Most metals' empty p shells aren't projected on, so their neighbours' counts and shares take in part of that weight.", "These states are calculated without spin–orbit coupling, which would split Ta 5d.", "The remaining notes are on the crystal's structure and ground state.", "r²SCAN can give a metal moments that are too large, or that the real one lacks, and can choose the wrong order."], "structure": {"cell": {"a": 5.025, "c": 8.014}, "sites": [["Ta", "4f", "1/3", "2/3", 0.0643], ["Fe", "2a", 0, 0, 0], ["Ga", "6h", 0.8314, 0.6628, 0.25]], "relaxed_in": "r²SCAN", "starting_structure": "a calculated one from the Alexandria database"}, "values": {"filled_shells": {"Ta 5d": {"electrons_per_atom": 4.1, "centre_eV": -2.34, "lower_mark_eV": -5.8, "upper_mark_eV": -0.7}, "Fe 3d": {"electrons_per_atom": 6.8, "centre_eV": -2.43, "lower_mark_eV": -4.3, "upper_mark_eV": -0.7}, "Ga 4s": {"electrons_per_atom": 0.9, "centre_eV": -8.07, "lower_mark_eV": -11.4, "upper_mark_eV": -3.3}, "Ga 4p": {"electrons_per_atom": 2.4, "centre_eV": -4.59, "lower_mark_eV": -9.4, "upper_mark_eV": -1.6}}, "states_at_the_fermi_level_per_eV_per_atom": 0.29, "mean_states_per_eV_per_atom_in_ranges_from_the_fermi_level": {"−1.5 to 0 eV": 0.64, "−0.3 to 0 eV": 0.29, "0 to 0.3 eV": 0.47, "0 to 1.5 eV": 0.45}, "shares_at_the_fermi_level_percent": {"Ta 5d": 45, "Fe 3d": 34, "Ga 4p": 13, "Ga 4s": 2, "the rest": 6}, "states_at_the_fermi_level_per_eV_per_atom_of_its_element": {"Ta 5d": 0.39, "Fe 3d": 0.6, "Ga 4s": 0.009, "Ga 4p": 0.079}}, "ground_state": {"method": "r²SCAN", "program": "our DFT code", "energy_above_hull_meV_per_atom": 0, "magnetic_order": "antiferromagnetic"}, "notes_on_the_results": {"notes": ["Within 1.5 eV of the Fermi level the density of states, per eV and atom and averaged over about 0.1 eV, is highest (1.35) at −1.20 eV. It stays above half of that from −1.88 to −1.07 eV, which reaches beyond those 1.5 eV. Within 1.5 eV of the Fermi level it is lowest (0.27) at −0.05 eV."]}, "run_times": {"this_property": ["Our DFT code, r²SCAN single point with density of states (12 atoms, 320 k-points, 1,800-point k-mesh for the density of states, spin-polarised): 88 s on 16 vCPUs (Intel Xeon)."]}}